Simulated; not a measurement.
{"formula": "Fe3NiAl4", "space_group": "P4/mmm", "property": "plasma frequency and Fermi velocity", "method": {"name": "r²SCAN", "program": "The DFT code and BoltzTraP2 26.3.1", "known_error": "In our tests on 28 metals, its plasma frequencies missed the measured ones by 13% in the median and were mostly too high, most of all in the magnets Fe and FeSn, at 1.7 and 2.6 times the measured."}, "notes": ["BoltzTraP2 interpolated the bands from 507 irreducible k-points. The sums over the Fermi surface are at 300 K, without spin–orbit coupling. The plasma frequency is Drude's, unscreened. All electrons are taken to have one mean free path λ, which isn't calculated. Correlations that make electrons heavier are left out.", "These are the figures of the magnetic order that is given, and can change much with that order.", "The remaining notes are on the crystal's structure and ground state.", "r²SCAN puts the magnetic metals Cr, Fe and Co too low in energy beside many of their compounds, so one that has been made can seem unstable, most of all where that element is among its competing phases.", "r²SCAN can give a metal moments that are too large, or that the real one lacks, and can choose the wrong order."], "caution": "The crystal's structure or ground state is in some doubt; see the notes after the results.", "values": {"plasma_frequency_eV": 3.04, "rms_fermi_velocity_1e5_m_per_s": 3.83, "resistivity_times_mean_free_path_1e-16_ohm_m2": 22.0, "lowest_plasma_frequency_eV": 2.91, "highest_plasma_frequency_eV": 3.11, "resistivity_times_mean_free_path_along_best_axis_1e-16_ohm_m2": 20.8, "resistivity_times_mean_free_path_along_worst_axis_1e-16_ohm_m2": 24.9, "spin_polarisation_of_current_percent": 36}, "structure": {"cell": {"a": 2.669, "c": 14.122}, "sites": [["Fe", "1a", 0, 0, 0], ["Fe", "2g", 0, 0, 0.2581], ["Ni", "1b", 0, 0, 0.5], ["Al", "2h", 0.5, 0.5, 0.1291], ["Al", "2h", 0.5, 0.5, 0.387]], "relaxed_in": "r²SCAN", "starting_structure": "a calculated one from the Alexandria database"}, "ground_state": {"method": "r²SCAN", "program": "dft", "energy_above_hull_meV_per_atom": 28, "magnetic_order": "ferrimagnetic"}, "notes_on_the_results": {"notes": ["The plasma frequency is 3.11 eV in the ab plane and 2.91 along c, with a root mean square of 3.04.", "The resistivity times λ is 20.8 × 10⁻¹⁶ Ω m² in the ab plane and 24.9 along c, with a harmonic mean of 22.0.", "The mean plasma frequency is 2.51 eV for the majority spin and 1.72 eV for the minority spin, which add in squares. In these sums the two spins have 0.16 and 0.14 states per eV and atom, with root-mean-square velocities of 4.34 and 3.16 × 10⁵ m/s. With one relaxation time, the current's spin polarisation is 36%, in favour of the majority spin.", "The remaining notes are on the crystal's structure and ground state.", "The crystal's relaxation moved far from the starting structure.", "Against the structure on which the magnetic orders were first compared, the lowest one's relaxation strains the crystal by up to 8.6%."]}, "run_times": {"this_property": ["r²SCAN single point with band energies, 5 runs (8 atoms, 900 k-points, spin-polarised): from 10 s (bands at 98 k-points) to 21 s (bands at 320 k-points) on 16 vCPUs (AMD EPYC), summing to 78 s.", "BoltzTraP2, band interpolation and Boltzmann transport, 3 runs (8 atoms): from 6 s (11 bands, 98 irreducible k-points) to 12 s (12 bands, 507 irreducible k-points) on 4 vCPUs (Intel Xeon), summing to 28 s.", "Together these used 23 vCPU-minutes."]}}